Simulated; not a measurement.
{"material": "amorphous SiO₂/largely crystalline HfO₂ with an oxide layer of 75% Ga and 25% Pr", "family": "dipole layers between amorphous silica and largely crystalline hafnia", "design": {"dopant": "Ga", "codopant": "Pr", "share": 25}, "added_cations_1e14_per_cm2": {"Ga": 5.44, "Pr": 1.81}, "method": "Learned potentials made this structure. NEP89 quenched the two films, and PET-MAD relaxed them, and then, with every mass set to 25 u, melted the middle of the stack at 5000 K, held it at 3200 K for 4.5 ps, cooled it to 1400 K in 9 ps and then to 100 K, and relaxed it. r²SCAN in our DFT code at 500 eV (PAW, Γ point, dipole correction) then relaxed it for up to 12 steps, towards 0.12 eV/Å. Atoms tagged 0 stayed where the potentials put them, and those tagged 2 moved as one body. The undoped stacks' and crystalline oxides' values were calculated beforehand in our DFT code, with the same PAW files. A threshold shift is the vacuum step of a blank, which is the same stack with a layer of HfO₂, less this stack's. The learned potential is poor for open 4f shells, so it melted La in place of Pr, and only the DFT relaxation tells the two apart. There Pr is trivalent, with its 4f electrons held in the core, so their levels are left out of the gap.", "check_against_measurements": "This method missed its check: for six elements, differences between mean shifts were 0.32 V off, where 0.25 was allowed and predicting no change gives 0.44. That supports a large change's direction, and not its size. The other quantities are unchecked. No measured shift was compared for Ga. No measured shift was compared for Pr.", "limits": "There is no silicon channel, gate metal or fixed charge, and the layer was put at the interface by hand. The potentials have no explicit long-range electrostatics. PET-MAD's energies favour large dipoles more than r²SCAN's do, so it probably exaggerates differences between layers. The slab's free faces can set its gap. The melt's height is fixed by an assumed volume for each oxide, which the added thickness mostly repeats.", "note": "This is one small glass. Its step scatters from glass to glass by 0.6 to 1.2 V, depending on the layer, so only the mean of many is a prediction. A state's shares are as our DFT code divides it among the atoms, and another division would give other shares.", "caution": "Some of these results are doubtful; see the notes after them.", "zero_of_the_shifts": "The blank only adds HfO₂ to HfO₂, which should shift nothing, yet its vacuum step lies 0.26 ± 0.05 V from that of the stack with no layer, for an unknown cause. So the zero of these shifts is unsure by about that much, and those from the blank were mostly more negative than the measured ones. This layer's mean shift is negative from the blank and positive from the stack with no layer, so the calculation doesn't show which way it moves a threshold.", "threshold_shift_of_all_cells_V": {"mean": -0.034, "standard_error": 0.068, "cells": 127, "mean_from_the_stack_with_no_layer": 0.227}, "r2SCAN": {"vacuum_step_hafnia_less_silica_eV": -1.87, "slab_gap_eV": 3.689, "highest_filled_state_shares": {"O": 0.94, "Si": 0.01, "Hf": 0.03, "Ga": 0.02, "Pr": 0.0}, "lowest_empty_state_shares": {"O": 0.39, "Si": 0.0, "Hf": 0.6, "Ga": 0.0, "Pr": 0.0}, "threshold_shift_V": 0.252, "largest_force_left_eV_per_angstrom": 0.822, "dopants": {"Ga": {"effective_coordination_number": 4.01, "oxygen_bond_angstrom": 1.854, "share_of_its_oxygens_on_Si": 0.45, "share_of_its_oxygens_on_Hf": 0.64}, "Pr": {"effective_coordination_number": 5.92, "oxygen_bond_angstrom": 2.431, "share_of_its_oxygens_on_Si": 0.38, "share_of_its_oxygens_on_Hf": 0.69}}, "Si_O_Si_bridges": 40, "oxygens_on_one_Si": 16, "O_O_bonds": 0}, "structure_from_the_learned_potentials": {"cell_angstrom": [10.5, 10.5, 29.0], "elements": "O O O O Si O Si O O O O O Si O O Si Si Si O Si Si O O O Si O Si O O Si O O O Si O O O O O Si Si O O Si O O O O O Si Si O O O O O O Si Si O Si O O O Si Si O O Si O O Si O O Hf Hf O O O O O O O O O Hf Hf O Hf O Hf Hf Hf Hf O O Hf O Hf O O O O O O O O Hf Hf O Hf Hf Hf O O O Hf O O O O O O Hf O Hf O O O O O O Hf Hf O O O Hf O O O O Hf Hf O O Ga Ga Ga O Ga O O Pr Pr O O O O O O Ga O Ga", "tags": "10110000110111101011100100001110110111110001000101110100000011100101001011211212112221121211122221221211121222221122222121121111121221211112221211111111111111111111", "positions_angstrom": [[4.135, 8.911, 9.527], [8.443, 6.073, 7.902], [9.646, 5.511, 16.61], [4.864, 10.451, 11.65], [9.724, 2.888, 8.384], [2.887, 0.908, 8.088], [4.263, 3.494, 7.056], [10.034, 6.24, 5.893], [0.794, 0.82, 14.59], [3.05, 0.731, 13.335], [4.219, 4.968, 6.389], [9.981, 6.568, 10.168], [3.703, 1.723, 9.221], [4.725, 6.701, 10.816], [7.443, 6.437, 18.386], [7.697, 0.242, 5.914], [3.89, 1.195, 12.064], [8.454, 5.959, 6.269], [8.021, 3.066, 11.759], [4.868, 4.059, 13.0], [7.634, 4.653, 11.789], [3.634, 6.554, 8.251], [2.22, 6.694, 6.087], [4.225, 8.639, 15.409], [1.938, 1.7, 7.002], [7.77, 4.581, 5.679], [6.352, 8.117, 6.173], [4.83, 7.526, 6.029], [7.745, 5.196, 10.247], [1.374, 0.981, 16.173], [0.143, 3.457, 11.816], [3.028, 2.708, 6.3], [8.917, 8.83, 9.014], [9.018, 5.588, 9.329], [8.655, 2.882, 7.196], [9.45, 2.01, 9.803], [3.797, 7.253, 18.645], [4.699, 2.564, 12.429], [3.051, 1.633, 10.706], [9.476, 2.396, 11.426], [7.491, 9.409, 8.557], [9.236, 10.458, 5.47], [0.541, 7.594, 7.987], [9.721, 0.977, 14.13], [6.641, 9.567, 5.441], [3.904, 3.24, 8.648], [10.012, 4.357, 9.018], [6.722, 9.614, 9.954], [6.643, 8.289, 7.756], [3.811, 7.317, 9.658], [5.44, 7.959, 16.155], [0.4, 0.07, 17.137], [7.672, 0.173, 7.548], [9.597, 1.099, 12.509], [0.144, 10.117, 7.755], [0.609, 8.67, 5.586], [5.844, 3.1, 6.885], [0.024, 8.908, 8.835], [0.727, 7.261, 6.387], [7.322, 1.73, 5.361], [0.79, 7.231, 10.839], [9.071, 2.225, 14.906], [2.334, 6.919, 10.371], [1.306, 0.767, 5.83], [0.179, 10.134, 6.124], [5.184, 10.029, 10.123], [0.671, 2.4, 7.803], [0.861, 6.56, 12.312], [3.73, 6.478, 6.653], [7.495, 7.1, 5.627], [5.097, 0.909, 9.265], [7.357, 3.101, 6.268], [2.446, 5.392, 19.635], [2.455, 5.229, 16.562], [7.453, 7.208, 23.21], [7.738, 6.456, 16.402], [6.862, 7.88, 15.355], [8.6, 1.959, 23.638], [9.064, 8.051, 17.105], [8.927, 3.71, 21.825], [1.339, 2.546, 16.414], [4.964, 9.144, 20.076], [3.35, 5.455, 23.636], [0.953, 3.706, 21.633], [0.914, 8.958, 23.591], [0.516, 0.181, 19.301], [8.043, 1.137, 16.695], [8.602, 8.957, 23.639], [5.738, 3.442, 19.452], [6.201, 3.711, 21.626], [2.085, 7.413, 19.717], [1.972, 3.368, 19.671], [9.208, 3.562, 19.191], [7.453, 3.709, 23.212], [3.356, 8.962, 23.635], [6.16, 8.96, 23.58], [4.792, 8.961, 22.105], [3.481, 4.925, 12.784], [10.044, 8.959, 22.116], [3.355, 1.959, 23.634], [5.236, 5.447, 19.868], [3.672, 3.709, 21.818], [10.217, 8.886, 20.052], [1.081, 8.606, 15.126], [2.126, 9.357, 19.209], [3.676, 7.209, 21.825], [6.138, 4.788, 12.384], [4.792, 1.961, 22.105], [7.456, 0.207, 23.212], [0.911, 1.96, 23.593], [10.044, 1.96, 22.117], [2.206, 3.707, 23.215], [7.263, 0.249, 19.693], [8.622, 5.488, 12.73], [8.925, 7.212, 21.82], [6.156, 5.46, 23.582], [2.206, 7.209, 23.216], [6.202, 7.207, 21.624], [0.955, 7.212, 21.632], [7.59, 4.698, 15.365], [3.676, 0.212, 21.818], [5.803, 4.067, 17.542], [3.718, 3.462, 18.663], [2.21, 0.208, 23.217], [0.587, 3.99, 18.431], [5.842, 7.521, 19.311], [6.464, 0.623, 17.982], [4.973, 1.731, 20.058], [2.845, 0.343, 16.141], [0.908, 5.463, 23.584], [7.581, 8.693, 19.694], [8.598, 5.462, 23.635], [4.789, 5.458, 22.107], [2.736, 9.418, 14.375], [6.16, 1.962, 23.579], [8.782, 2.961, 17.296], [9.434, 5.478, 19.958], [9.146, 7.413, 19.108], [0.655, 7.02, 18.404], [8.928, 0.209, 21.826], [0.954, 0.208, 21.636], [6.203, 0.208, 21.626], [3.979, 5.354, 17.894], [10.04, 5.462, 22.111], [3.069, 8.167, 12.938], [8.988, 10.303, 15.115], [0.82, 5.503, 17.349], [10.154, 9.081, 16.062], [6.186, 3.575, 15.803], [4.808, 3.929, 14.637], [10.372, 5.056, 12.737], [5.336, 6.352, 16.584], [8.95, 0.384, 18.644], [4.008, 0.064, 18.349], [2.325, 3.543, 14.689], [0.27, 4.455, 14.445], [2.111, 1.424, 19.113], [6.548, 1.83, 15.722], [10.321, 2.111, 20.051], [0.668, 8.809, 10.324], [5.693, 8.67, 17.593], [3.422, 6.636, 12.139], [7.546, 2.512, 19.686], [9.325, 3.936, 15.588]]}, "structure_after_r2SCAN": {"cell_angstrom": [10.5, 10.5, 29.0], "elements": "O O O O Si O Si O O O O O Si O O Si Si Si O Si Si O O O Si O Si O O Si O O O Si O O O O O Si Si O O Si O O O O O Si Si O O O O O O Si Si O Si O O O Si Si O O Si O O Si O O Hf Hf O O O O O O O O O Hf Hf O Hf O Hf Hf Hf Hf O O Hf O Hf O O O O O O O O Hf Hf O Hf Hf Hf O O O Hf O O O O O O Hf O Hf O O O O O O Hf Hf O O O Hf O O O O Hf Hf O O Ga Ga Ga O Ga O O Pr Pr O O O O O O Ga O Ga", "tags": "10110000110111101011100100001110110111110001000101110100000011100101001011211212112221121211122221221211121222221122222121121111121221211112221211111111111111111111", "positions_angstrom": [[4.108, 8.938, 9.517], [8.443, 6.073, 7.902], [9.68, 6.107, 16.839], [4.892, 10.438, 11.633], [9.724, 2.888, 8.384], [2.887, 0.908, 8.088], [4.263, 3.494, 7.056], [10.034, 6.24, 5.893], [0.849, 1.29, 14.514], [2.714, 0.127, 12.953], [4.219, 4.968, 6.389], [9.955, 6.57, 10.134], [3.717, 1.723, 9.213], [4.756, 6.765, 10.791], [7.615, 7.168, 18.59], [7.697, 0.242, 5.914], [3.731, 1.012, 12.079], [8.454, 5.959, 6.269], [7.852, 2.976, 11.592], [4.663, 3.886, 12.987], [7.406, 4.536, 11.641], [3.634, 6.554, 8.251], [2.22, 6.694, 6.087], [4.449, 9.041, 15.329], [1.938, 1.7, 7.002], [7.77, 4.581, 5.679], [6.352, 8.117, 6.173], [4.83, 7.526, 6.029], [7.669, 5.153, 10.148], [1.7, 1.571, 15.901], [-0.096, 3.7, 11.757], [3.028, 2.708, 6.3], [8.917, 8.83, 9.01], [8.995, 5.566, 9.318], [8.655, 2.882, 7.196], [9.46, 2.008, 9.785], [3.938, 8.151, 18.727], [4.373, 2.289, 12.904], [3.083, 1.653, 10.702], [9.394, 2.488, 11.378], [7.491, 9.409, 8.557], [9.236, 10.458, 5.47], [0.541, 7.594, 7.987], [9.786, 1.469, 14.141], [6.641, 9.567, 5.441], [3.904, 3.24, 8.648], [10.012, 4.357, 9.018], [6.725, 9.6, 9.952], [6.643, 8.289, 7.756], [3.782, 7.346, 9.649], [5.684, 8.678, 16.191], [0.608, 0.917, 17.044], [7.672, 0.173, 7.548], [9.591, 1.305, 12.537], [0.144, 10.117, 7.755], [0.609, 8.67, 5.586], [5.844, 3.1, 6.885], [0.024, 8.908, 8.835], [0.727, 7.261, 6.387], [7.322, 1.73, 5.361], [0.731, 7.265, 10.848], [9.166, 2.793, 14.82], [2.338, 6.96, 10.482], [1.306, 0.767, 5.83], [0.179, 10.134, 6.124], [5.196, 10.035, 10.106], [0.671, 2.4, 7.803], [0.608, 6.738, 12.345], [3.73, 6.478, 6.653], [7.495, 7.1, 5.627], [5.108, 0.907, 9.243], [7.357, 3.101, 6.268], [2.499, 6.267, 19.59], [2.551, 6.342, 16.701], [7.638, 8.078, 23.201], [7.843, 7.092, 16.579], [7.09, 8.498, 15.415], [8.786, 2.828, 23.628], [9.121, 8.773, 17.23], [9.112, 4.58, 21.816], [2.072, 3.126, 15.971], [5.161, 10.055, 20.046], [3.536, 6.325, 23.626], [1.138, 4.576, 21.623], [1.099, 9.828, 23.581], [0.674, 1.049, 19.189], [8.161, 1.802, 16.658], [8.787, 9.826, 23.629], [5.92, 4.276, 19.439], [6.387, 4.58, 21.616], [2.206, 8.318, 19.738], [2.1, 4.199, 19.675], [9.399, 4.414, 19.07], [7.638, 4.578, 23.202], [3.542, 9.832, 23.625], [6.346, 9.83, 23.57], [4.978, 9.83, 22.095], [3.307, 4.733, 12.558], [10.23, 9.829, 22.106], [3.541, 2.829, 23.625], [5.354, 6.301, 19.874], [3.858, 4.578, 21.808], [10.399, 9.772, 20.053], [1.018, 8.87, 15.364], [2.286, 10.228, 19.167], [3.862, 8.079, 21.816], [5.845, 4.448, 12.066], [4.977, 2.83, 22.095], [7.641, 1.077, 23.202], [1.097, 2.83, 23.583], [10.229, 2.829, 22.108], [2.391, 4.577, 23.206], [7.388, 1.102, 19.692], [8.247, 5.419, 12.679], [9.11, 8.082, 21.81], [6.341, 6.329, 23.573], [2.391, 8.078, 23.206], [6.388, 8.077, 21.614], [1.14, 8.081, 21.622], [7.616, 5.386, 15.452], [3.861, 1.081, 21.809], [5.896, 4.772, 17.507], [3.858, 4.336, 18.772], [2.396, 1.078, 23.207], [0.815, 4.699, 18.271], [5.992, 8.384, 19.283], [6.587, 1.459, 17.992], [5.189, 2.561, 20.04], [2.954, 0.56, 15.992], [1.094, 6.333, 23.574], [7.72, 9.555, 19.702], [8.784, 6.331, 23.625], [4.975, 6.328, 22.097], [2.716, 9.311, 14.467], [6.345, 2.831, 23.569], [8.949, 3.594, 17.234], [9.743, 6.287, 19.957], [9.28, 8.253, 19.205], [0.764, 7.948, 18.431], [9.114, 1.078, 21.816], [1.14, 1.077, 21.626], [6.389, 1.078, 21.616], [4.093, 6.216, 18.05], [10.225, 6.332, 22.101], [3.055, 7.459, 13.598], [9.049, 10.888, 15.223], [0.883, 6.403, 17.484], [10.25, 9.786, 16.2], [6.186, 4.228, 15.76], [4.789, 4.384, 14.559], [10.051, 5.256, 12.683], [5.595, 7.159, 16.888], [9.091, 1.177, 18.61], [4.154, 0.89, 18.258], [2.343, 5.05, 14.792], [0.085, 5.082, 14.441], [2.286, 2.275, 19.045], [6.67, 2.516, 15.677], [10.494, 2.987, 20.006], [0.671, 8.83, 10.312], [5.836, 9.556, 17.542], [3.526, 6.518, 12.107], [7.757, 3.402, 19.64], [9.288, 4.536, 15.592]]}, "notes_on_the_results": {"known_limit": "Where our DFT code holds a lanthanide's 4f shell in the core, it uses pslibrary's PAW files with an added f projector. That projector was set by agreement with VASP, so a repeat in VASP isn't wholly independent. "}, "run_times": ["melt and quench of 2 cells with the learned potential PET-MAD, 64 runs (164 atoms): 2,189 to 5,315 s each on 4 vCPUs (AMD EPYC, Intel Xeon).", "r²SCAN relaxation in our DFT code, 127 runs (164 atoms): 112 to 1,288 s each on 16 vCPUs (AMD EPYC, Intel Xeon).", "HSE06 single point in our DFT code, 4 runs (164 atoms): 423 to 804 s each on 16 vCPUs (AMD EPYC, Intel Xeon).", "r²SCAN relaxation in our DFT code (164 atoms): 599 s on 16 vCPUs (AMD EPYC)."]}